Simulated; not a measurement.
{"material": "Ruddlesden–Popper Ca₄Hf₃O₁₀, as a (001) film at 0% biaxial strain", "wanted": "its permittivity, soft modes and gap, as a capacitor's dielectric", "series": ["Ruddlesden–Popper Caₙ₊₁HfₙO₃ₙ₊₁, as a (001) film at 0% biaxial strain: n changes", "Ruddlesden–Popper A₄Hf₃O₁₀, as a (001) film at 0% biaxial strain: A changes", "Ruddlesden–Popper Ca₄M₃O₁₀, as a (001) film at 0% biaxial strain: M changes", "Ruddlesden–Popper Ca₄Hf₃O₁₀, as a (001) film under biaxial strain: the strain changes"], "method": "Plane-wave PAW DFT in VASP 6.6.1 (a patched build, r10), at 0 K and without spin, in a neutral periodic cell, Ca₈Hf₆O₂₀. It has a cutoff of 600 eV, mostly the GW potentials, a correction for Pulay stress, and 16 k-points, moved a quarter of a step off Γ. The learned potential PET-MAD searched for distortions from 33 shaken starts, and PBEsol relaxed its lowest 2 minima and went on from the lowest. Each functional relaxed the atoms and the lattice itself, and went on downhill wherever a vibration at Γ was unstable, alone or with a strain, whose stiffness was taken from the learned potential. So only distortions with this cell's period were tried. The film is a bulk cell with no surfaces, which can stretch and shear out of its plane. Its strain is counted from the stress-free cell's lattice in the same functional, made tetragonal at its own volume, and is positive in tension. Force constants are by central differences: along all 99 directions in PBEsol, and along the soft and polar ones (17 in r²SCAN+rVV10 and 16 in the LDA) in the others, with PBEsol's between the rest. Optical permittivities and Born charges are by perturbation theory, which VASP doesn't have for meta-GGAs. So each permittivity that is labelled r²SCAN+rVV10 has that functional's structure and forces, but PBEsol's optical part and Born charges on that structure. For fields of 1 MV/cm, the atoms are relaxed at fixed strain under the field's forces on their zero-field Born charges, with the symmetry that the field leaves. Gaps are on a finer mesh through Γ. A hybrid's is for the r²SCAN+rVV10 structure, as PBEsol's gap there plus the hybrid's change from it on a coarse mesh. The dielectric-dependent hybrid is PBE0 with its share of exact exchange set to 1 over PBEsol's mean optical permittivity there.", "definitions": "Permittivities are relative and at fixed strain, for one domain with classical ions at 0 K, and have no part from moving walls, hopping defects or carriers. a, b and c are the conventional axes of the ideal Ruddlesden–Popper structure, as this cell deforms them. Where it shears them, values along a, b and c are along the three perpendicular directions that lie nearest to them. A mean is a third of the trace. A numerical range is for every force constant being 0.1 eV/Å² stiffer or softer, and a permittivity is given as over a value where a direction that carries a dipole is too flat to resolve. The permittivity between two fields is the change in electric displacement over the change in field, each applied to the relaxed cell. An axis's soft mode is the lowest transverse vibration that gives at least a tenth of the ions' permittivity along it, or else the one that gives most. Where several give about a tenth, a slight change in the forces can change which that is. Even with no strain, a film's plane can split equal vibrations, and so their share. Vibrations within 5 per cm of each other count as one. A negative frequency is an imaginary one. A polar distortion is one that allows a polarisation which the ions on their ideal sites wouldn't, and may be only a dopant's off-centring. Shifts are from the nearest ideal sites, less the anions' mean shift. Their polarisation has no part from the electrons, and includes that of the atoms that move around a dopant or vacancy, which isn't ferroelectricity. Space groups hold within 0.012 Å, and coordinations are Hoppe's effective ones. A cell's framework is the bonds of the cations on Hf's sites, up to 1.3 times each one's mean length. The cell counts as its phase while it keeps most of the ideal framework's bonds, gains few others, and keeps roughly its shape, so it may be tilted, distorted, or rebuilt around a dopant.", "known_errors": ["Against measurements, where the first method is judged by marks that were set beforehand. In these checks alone, a cell with any polar distortion counts as having a 1/ε of 0, since none of the measured crystals is ferroelectric.", "1/ε of zirconates, hafnates, scandates and like perovskites at room temperature, in r²SCAN+rVV10, PBEsol and the LDA: 22 values are off by a mean 10%, 13% and 11%, or with signs −2.5%, −8% and −2.3% (mark 20%). That passes.", "1/ε between undoped oxides or their axes, in r²SCAN+rVV10, PBEsol and the LDA: 20 changes are off by 23%, 24% and 26% of their mean size (mark 50%); the sign is right in 20, 20 and 20 of 20 (mark 80%). That passes. Scored again afterwards, with each polar cell's own permittivity: 20 changes are off by 24%, 26% and 26% of their mean size; the sign is right in 20, 19 and 20 of 20.", "Anatase's soft mode under strain, with no measurement on strained rutile, in r²SCAN+rVV10, PBEsol and the LDA: 3 changes are off by 113%, 121% and 62% of their mean size (mark 50%); the sign is right in 3, 3 and 3 of 3 (mark 100%). That misses.", "The permittivity in a field has no check against measurements for such oxides.", "Undoped oxides' soft modes at room temperature, in r²SCAN+rVV10, PBEsol and the LDA: 11 values are off by a mean 17%, 27% and 15%, or with signs −14%, −27% and −9% (mark 15%). That misses.", "Lattice constants from rutile to RuO₂, IrO₂ and SnO₂, in r²SCAN+rVV10, PBEsol and the LDA: 6 changes are off by 10%, 17% and 16% of their mean size (mark 20%); the sign is right in 6, 6 and 6 of 6 (mark 100%). That passes.", "Undoped oxides' lattice constants at room temperature, in r²SCAN+rVV10, PBEsol and the LDA: 12 values are off by a mean 0.2%, 0.3% and 1.2%, or with signs −0.2%, −0.3% and −1.2% (mark 0.5%). That passes.", "Undoped oxides' optical permittivity, which for the first method is PBEsol's on its structure, in r²SCAN+rVV10, PBEsol and the LDA: 7 values are off by a mean 15%, 16% and 15%, or with signs 15%, 16% and 15% (mark 10%). That misses.", "Undoped oxides' gaps, mostly optical ones, in HSE06, the dielectric-dependent hybrid, r²SCAN+rVV10, PBEsol and the LDA: 18 values are off by a mean 8%, 6%, 29%, 42% and 40%, or with signs −2.6%, 3.0%, −29%, −42% and −40% (mark 10%); 11 changes are off by 38%, 20%, 38%, 48% and 43% of their mean size (mark 50%); the sign is right in 10, 11, 10, 9 and 10 of 11 (mark 80%). That passes.", "A ferroelectric cell's permittivity is that of one frozen domain. So a dopant or strain that makes it more polar can lower it here, and yet raise it at room temperature, by bringing the Curie point nearer. No such permittivity has a check against measurements.", "A finer k-mesh moved a soft mode's force constant by up to 0.1 eV/Å² in rutile, anatase and SrTiO₃, which is about 3% of a permittivity of 100, and 30% of one of 1,000. Equivalent axes can differ by as much. Four cases were repeated whole on finer meshes, which moved their gaps by under 1%.", "In the first 63 repeats in Quantum ESPRESSO, with other potentials, PBEsol's 1/ε differed by a median 3%. Soft crystals differed more: KTaO₃'s permittivity was about 330 here and 2,500 there, and BaO's 109 and 75.", "The learned potential slightly favours polar forms. Of the first 135 cells that were searched again from another seed, two ended lower, by 1 and 4 meV per formula unit. "], "static_permittivity_normal_to_the_film": {"r²SCAN+rVV10": 21.3, "PBEsol": 23.9, "LDA": 23.6}, "static_permittivity_along_a_b_c": {"r²SCAN+rVV10": [22.8, 22.8, 21.3], "PBEsol": [24.9, 24.9, 23.9], "LDA": [23.3, 23.3, 23.5]}, "mean_static_permittivity": {"r²SCAN+rVV10": 22.3, "PBEsol": 24.6, "LDA": 23.4}, "principal_static_permittivities": {"r²SCAN+rVV10": [19.9, 23.2, 23.7], "PBEsol": [21.8, 25.8, 26.1], "LDA": [20.7, 24.2, 25.3]}, "optical_permittivity_along_a_b_c": {"PBEsol": [4.27, 4.27, 4.21], "LDA": [4.3, 4.3, 4.23]}, "normal to the film": {"static_permittivity's_numerical_range": {"r²SCAN+rVV10": [20.6, 22.2], "PBEsol": [22.9, 25.2], "LDA": [22.5, 24.9]}, "permittivity_between_fields_of_±1_MV_per_cm": {"r²SCAN+rVV10": 21.5, "PBEsol": 23.9, "LDA": 23.6}, "polarisation_gained_in_each_field_uC_per_cm2": {"r²SCAN+rVV10": [1.82, 1.82], "PBEsol": [2.03, 2.03], "LDA": [2.0, 2.0]}, "energy_stored_in_each_field_J_per_cm3": {"r²SCAN+rVV10": [0.92, 0.92], "PBEsol": [1.01, 1.01], "LDA": [1.0, 1.0]}}, "soft_mode_along_a_b_c_per_cm": {"r²SCAN+rVV10": [179, 179, 129], "PBEsol": [171, 171, 75], "LDA": [173, 173, 76]}, "its_share_of_the_ions'_permittivity": {"r²SCAN+rVV10": [0.14, 0.14, 0.12], "PBEsol": [0.14, 0.14, 0.13], "LDA": [0.14, 0.14, 0.14]}, "the_cell's_lowest_and_highest_optical_vibration_per_cm": {"PBEsol": [64, 783]}, "gap_eV": {"r²SCAN+rVV10": 5.08, "PBEsol": 4.47, "LDA": 4.45, "HSE06": 6.2, "dielectric-dependent hybrid": 6.8}, "dielectric-dependent_hybrid's_share_of_exact_exchange": 0.235, "space_group": {"r²SCAN+rVV10": "P2_1/c", "PBEsol": "P2_1/c", "LDA": "P2_1/c"}, "a_b_c_A": {"r²SCAN+rVV10": [3.996, 3.996, 27.804], "PBEsol": [3.995, 3.995, 27.755], "LDA": [3.959, 3.959, 27.465]}, "angles_deg": {"r²SCAN+rVV10": [89.6, 89.6, 90.0], "PBEsol": [89.6, 89.6, 90.0], "LDA": [89.5, 89.5, 90.0]}, "volume_per_formula_unit_A3": {"r²SCAN+rVV10": 221.96, "PBEsol": 221.5, "LDA": 215.24}, "mean_polar_shift_of_Hf_along_a_b_c_A": {"r²SCAN+rVV10": [0.0, 0.0, 0.0], "PBEsol": [0.0, 0.0, 0.0], "LDA": [0.0, 0.0, 0.0]}, "mean_angle_at_the_anions_that_join_octahedra_deg": {"r²SCAN+rVV10": 147.1, "PBEsol": 146.6, "LDA": 145.8}, "as_a_film": {"normal_along_a_b_c": [0.0, 0.0, 1.0], "mean_stress_in_the_plane_GPa": {"r²SCAN+rVV10": -0.1, "PBEsol": -0.1, "LDA": -0.2}, "energy_over_the_stress-free_cell_meV_per_formula_unit": {"r²SCAN+rVV10": 42.0, "PBEsol": 44.7, "LDA": 52.9}}, "what_explains_them_in_r²SCAN+rVV10": {"by_element": {"Ca": {"mean_bond_A": 2.402, "shortest_bond_A": 2.246, "coordination": 5.7, "largest_shift_A": 0.29, "mean_PBEsol_born_charge_along_a_b_c_e": [2.38, 2.38, 2.48]}, "Hf": {"mean_bond_A": 2.078, "shortest_bond_A": 2.055, "coordination": 6.0, "largest_shift_A": 0.14, "mean_PBEsol_born_charge_along_a_b_c_e": [5.58, 5.58, 5.22]}, "O": {"largest_shift_A": 0.65, "mean_PBEsol_born_charge_along_a_b_c_e": [-2.62, -2.62, -2.56]}}, "framework's_bonds": {"ideal": 36, "lost": 0, "new": 0}, "valence_edge": {"over_the_mean_potential_at_the_oxygen_cores_eV": 121.42, "elements'_shares": {"O": 0.93, "Hf": 0.05}}, "conduction_edge": {"over_the_mean_potential_at_the_oxygen_cores_eV": 126.49, "elements'_shares": {"Hf": 0.76, "Ca": 0.16, "O": 0.08}}}, "changes": {"from": "Ruddlesden–Popper Ca₄Hf₃O₁₀, stress-free", "1000 over the mean static permittivity": {"r²SCAN+rVV10": -2.5, "PBEsol": -2.8, "LDA": -3.3, "methods_agree_on_the_sign": "yes"}, "the gap, in eV": {"r²SCAN+rVV10": -0.05, "PBEsol": -0.07, "LDA": -0.07, "HSE06": -0.06, "dielectric-dependent hybrid": -0.08, "methods_agree_on_the_sign": "yes"}}, "run_times": ["a search with the learned potential PET-MAD, 2 runs (34 atoms): 188 to 190 s each on 16 vCPUs (AMD EPYC).", "PBEsol relaxation in VASP, 5 runs (34 atoms): 282 to 514 s each on 32 vCPUs (AMD EPYC).", "PBEsol forces on displaced atoms in VASP, 10 runs (34 atoms): 1,225 to 2,632 s each on 32 vCPUs (AMD EPYC, Intel Xeon).", "r²SCAN+rVV10 relaxation in VASP, 2 runs (34 atoms): 1,121 to 1,200 s each on 32 vCPUs (AMD EPYC).", "PBEsol permittivity and Born charges by perturbation theory in VASP, 3 runs (34 atoms): 1,434 to 2,596 s each on 32 vCPUs (AMD EPYC, Intel Xeon).", "r²SCAN+rVV10 forces on displaced atoms in VASP, 10 runs (34 atoms): 517 to 1,849 s each on 32 vCPUs (AMD EPYC, Intel Xeon).", "r²SCAN+rVV10 relaxation under constant forces in VASP (34 atoms): 1,311 s on 32 vCPUs (AMD EPYC).", "r²SCAN+rVV10 levels on a fine mesh in VASP (34 atoms): 401 s on 32 vCPUs (AMD EPYC).", "PBEsol relaxation under constant forces in VASP (34 atoms): 327 s on 32 vCPUs (AMD EPYC).", "PBEsol levels on a fine mesh in VASP, 3 runs (34 atoms): 203 to 297 s each on 32 vCPUs (AMD EPYC).", "LDA relaxation in VASP, 2 runs (34 atoms): 341 to 431 s each on 32 vCPUs (AMD EPYC, Intel Xeon).", "LDA forces on displaced atoms in VASP, 4 runs (34 atoms): 211 to 1,588 s each on 32 vCPUs (AMD EPYC, Intel Xeon).", "LDA permittivity and Born charges by perturbation theory in VASP (34 atoms): 1,443 s on 32 vCPUs (Intel Xeon).", "LDA relaxation under constant forces in VASP (34 atoms): 444 s on 32 vCPUs (AMD EPYC).", "LDA levels on a fine mesh in VASP (34 atoms): 249 s on 32 vCPUs (AMD EPYC).", "HSE06 single point in VASP, 2 runs (34 atoms): 1,348 to 1,740 s each on 32 vCPUs (AMD EPYC, Intel Xeon).", "dielectric-dependent hybrid single point in VASP (34 atoms): 1,812 s on 32 vCPUs (AMD EPYC)."]}